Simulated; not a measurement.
{"formula": "Rb2B12H12", "space_group": "Fm-3", "property": "orbital make-up of the electronic states", "method": {"name": "r²SCAN, with Löwdin's projections of the states", "program": "our DFT code", "known_error": "In our tests on 61 crystals, our DFT code and VASP agreed within 0.05 eV on a centre and 1 point on a share nine times in ten, but another choice of orbitals often changes a share by 10 to 60% of itself, and typically moves a centre by 0.1 eV, or by 0.3 for an early metal's d and 0.7 for a metal's p."}, "notes": ["Our DFT code projects the states on free atoms' orbitals, made orthogonal by Löwdin's method, and our own script averages over energy, so counts and shares are approximate.", "A shell's centre is the mean energy of the middle 80% of its filled states, over all its element's atoms, and its marks are the means around their 10% and 90% points. Its count includes its share of the bonds, so a formally empty shell has one too.", "Energies are from the valence-band top, and states are counted down to −12 eV, or −17 for Rb 4p and B 2p. A shell may have gaps between its marks, so its centre is a mean and needn't be a level. Weight in a distant band can pull a mark far out, and the centre too.", "The shares of the highest filled and the lowest empty state are means over any states that are degenerate with them. Those within 0.3 eV can differ, since a flatter band nearby can outweigh that state.", "These states are calculated without spin–orbit coupling, which would split Rb 4p.", "The remaining notes are on the crystal's structure and ground state.", "The gap in r²SCAN is typically 20 to 30% too narrow, by our tests."], "caution": "Some of these results are doubtful; see the notes after them.", "values": {"filled_shells": {"Rb 4p": {"electrons_per_atom": 6.0, "centre_eV": -8.55, "lower_mark_eV": -8.9, "upper_mark_eV": -8.3}, "B 2p": {"electrons_per_atom": 2.4, "centre_eV": -2.13, "lower_mark_eV": -7.7, "upper_mark_eV": -0.1}, "H 1s": {"electrons_per_atom": 1.0, "centre_eV": -2.32, "lower_mark_eV": -5.6, "upper_mark_eV": -0.2}}, "shares_within_0.3_eV_of_the_valence_band_top_percent": {"B 2p": 84, "H 1s": 15, "the rest": 1}, "shares_within_0.3_eV_of_the_conduction_band_bottom_percent": {"H 1s": 14, "B 2p": 9, "the rest": 77}, "shares_of_the_highest_filled_state_percent": {"B 2p": 79, "H 1s": 20, "the rest": 1}, "shares_of_the_lowest_empty_state_percent": {"H 1s": 14, "B 2p": 8, "the rest": 78}}, "structure": {"cell": {"a": 10.843}, "sites": [["Rb", "8c", 0.25, 0.25, 0.25], ["B", "48h", 0, 0.0816, 0.1326], ["H", "48h", 0, 0.1384, 0.2273]], "relaxed_in": "r²SCAN", "starting_structure": "a calculated one from the Materials Project"}, "ground_state": {"method": "r²SCAN", "program": "our DFT code", "energy_above_hull_meV_per_atom": 0, "magnetic_order": "none"}, "notes_on_the_results": {"notes": ["The highest energy at which Rb 4p holds most of the states is −8.37 eV, and the next band begins 3.25 eV above that.", "The rest of the states lies in shells that aren't named, such as most elements' outer s, or in no orbital, as between the atoms. At the conduction-band bottom it is so large that the named shells are a poor description. Most metals' empty p shells aren't projected on, so their neighbours' counts and shares take in part of that weight."]}, "run_times": {"this_property": ["Our DFT code, r²SCAN single point with density of states (26 atoms, 4×4×4 k-mesh, 9×9×9 k-mesh for the density of states): 14 s on 16 vCPUs (Intel Xeon)."]}}